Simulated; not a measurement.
{"formula": "NaNpCl6", "space_group": "C2/m", "property": "Mössbauer parameters", "of": {"nucleus": "237Np"}, "method": {"name": "r²SCAN+rVV10", "program": "dft", "known_error": "In our tests its isomer shifts missed 6 measured ones by 6 mm/s on average, of a range of 92."}, "notes": ["The parameters are for atoms at rest. They are calculated with harder PAW data than usual. Velocities are for the γ ray of 59.54 keV. The coupling is eQVzz, for the ground level's tabulated quadrupole moment Q of +3886 mb (Stone, IAEA, INDC(NDS)-0833, 2021).", "The isomer shift is against NpAl₂, from the density at the nucleus by a straight line that is fitted to the measured shifts of 6 sites. So few sites, of which only one is in a metal, make the known error itself unsure. The one of Np(VI) was missed by 16 mm/s when it was left out of the fit. We haven't compared this nucleus's calculated couplings with measured ones.", "Spin–orbit coupling is left out, which can move the gradients at and beside Np. In our tests it moved some heavy elements' by next to nothing, and Bi's in Bi₂Se₃ by over half.", "The gradients are those of the magnetic state, whose order, uneven filling of the orbitals or slight distortion can give a site a gradient or an asymmetry that the structure's symmetry forbids.", "The remaining notes are on the crystal's structure and ground state.", "A partly filled 5f shell has several states in r²SCAN, and a calculation can end in one that is up to 0.1 eV per atom above the lowest, with another gap and another ranking of the magnetic orders.", "The ground state's moments on neptunium are the spins alone, without the orbital moments that spin–orbit coupling brings. The real moments on neptunium, and their order, may be quite different, or they may vanish.", "r²SCAN puts the filled 5f levels of neptunium too high and the empty ones too low, so the real gap may be much wider than r²SCAN's, as it was by 1.5 to 2 eV in our tests of three dioxides.", "With spin–orbit coupling a gap in r²SCAN+rVV10 is usually too narrow, so it needn't be nearer the real one than the gap without.", "r²SCAN+rVV10 can choose the wrong magnetic order, or give one to a crystal that really has none."], "caution": "The crystal's structure or ground state is in some doubt; see the notes after the results.", "structure": {"cell": {"a": 6.65, "b": 10.794, "c": 6.542, "beta": 106.35}, "sites": [["Na", "2a", 0, 0, 0], ["Np", "2d", 0, 0.5, 0.5], ["Cl", "4i", 0.2465, 0, 0.7213], ["Cl", "8j", 0.2141, 0.3372, 0.743]], "relaxed_in": "r²SCAN+rVV10", "starting_structure": "a calculated one from the Alexandria database"}, "values": {"sites": {"Np": {"isomer_shift_mm_per_s": -26, "quadrupole_coupling_mm_per_s": null}}}, "ground_state": {"method": "r²SCAN+rVV10", "program": "dft", "energy_above_hull_meV_per_atom": 23, "magnetic_order": "ferromagnetic", "kind_of_order_is_decided_in_this_method": false}, "notes_on_the_results": {"notes": ["At Np the calculation gives a quadrupole coupling eQVzz of +31.96 mm/s, from Vzz = +16.3 along b and η = 0.51, with Vzz in 10²¹ V/m².", "No quadrupole coupling is given as a value, since the f shell may be partly filled, and this calculation can't be relied on for which of its orbitals are filled.", "No hyperfine field is given, since at Np it usually comes mostly from the 5f electrons' orbital moment, which needs spin–orbit coupling.", "The remaining notes are on the crystal's structure and ground state.", "The magnetic order is undecided, since the states that were compared may fill their orbitals differently."]}, "run_times": {"this_property": ["r²SCAN+rVV10 single point with electric field gradients (8 atoms, 192 k-points, spin-polarised, 800 eV cutoff): 47 s on 16 vCPUs (AMD EPYC)."]}}